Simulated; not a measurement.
{"formula": "ScHfAl", "space_group": "I4mm", "property": "plasma frequency and Fermi velocity", "method": {"name": "r²SCAN", "program": "The DFT code and BoltzTraP2 26.3.1", "known_error": "In our tests on 28 metals, its plasma frequencies missed the measured ones by 13% in the median and were mostly too high, most of all in the magnets Fe and FeSn, at 1.7 and 2.6 times the measured."}, "notes": ["BoltzTraP2 interpolated the bands from 302 irreducible k-points. The sums over the Fermi surface are at 300 K, without spin–orbit coupling. The plasma frequency is Drude's, unscreened. All electrons are taken to have one mean free path λ, which isn't calculated. Correlations that make electrons heavier are left out."], "values": {"plasma_frequency_eV": 3.89, "rms_fermi_velocity_1e5_m_per_s": 4.14, "resistivity_times_mean_free_path_1e-16_ohm_m2": 14.1, "lowest_plasma_frequency_eV": 2.84, "highest_plasma_frequency_eV": 4.32, "resistivity_times_mean_free_path_along_best_axis_1e-16_ohm_m2": 11.8, "resistivity_times_mean_free_path_along_worst_axis_1e-16_ohm_m2": 23.2}, "structure": {"cell": {"a": 3.153, "c": 12.345}, "sites": [["Sc", "2a", 0, 0, 0], ["Hf", "2a", 0, 0, 0.3198], ["Al", "2a", 0, 0, 0.6634]], "relaxed_in": "r²SCAN", "starting_structure": "a calculated one from the Alexandria database"}, "ground_state": {"method": "r²SCAN", "program": "dft", "energy_above_hull_meV_per_atom": 73, "magnetic_order": "none"}, "notes_on_the_results": {"notes": ["The plasma frequency is 4.32 eV in the ab plane and 2.84 along c, with a root mean square of 3.89. On their own k-mesh, these sums have 0.69 states per eV and atom at the Fermi level.", "The resistivity times λ is 11.8 × 10⁻¹⁶ Ω m² in the ab plane and 23.2 along c, with a harmonic mean of 14.1."]}, "run_times": {"this_property": ["r²SCAN single point with band energies, 3 runs (3 atoms, 800 k-points): from 13 s (bands at 108 k-points) to 17 s (bands at 320 k-points) on 4 vCPUs (AMD EPYC), summing to 47 s.", "BoltzTraP2, band interpolation and Boltzmann transport, 2 runs (3 atoms, 3 bands): 4 s (108 irreducible k-points) and 4 s (302 irreducible k-points) on 4 vCPUs (Intel Xeon).", "Together these used 3.7 vCPU-minutes."]}}